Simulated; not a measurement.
{"formula": "LaBiMn2O6", "space_group": "Pmc2_1", "property": "effective masses", "method": {"name": "r²SCAN+U without spin–orbit coupling or phonons, as the bare bands' conductivity masses, averaged over each edge's carriers at 300 K", "program": "The DFT code and BoltzTraP2 26.3.1", "known_error": "We have no test on magnets, whose masses depend strongly on the functional and the U."}, "notes": ["A carrier's mass is the harmonic mean over directions.", "The distance to the next band is the least at one k-point, among the states within 0.1 eV of the edge.", "A density-of-states mass is that of one band with both spins which would hold as many carriers.", "The moments are held in their order, which a real crystal may have lost at 300 K. Another order, even of nearly the same energy, can halve or double a heavy mass.", "These masses can depend strongly on the U, and with the same U two codes differed by a quarter in one of our tests. Real carriers in such a crystal may hop as small polarons, which are left out.", "Coordinates of k are in the reciprocal axes of the conventional cell.", "The remaining notes are on the crystal's structure and ground state.", "In our tests on oxides, the gap in r²SCAN with a U missed measured ones by 0.5 eV on average, and was about as often too wide as too narrow.", "r²SCAN+U can choose the wrong magnetic order, or give one to a crystal that really has none."], "caution": "Some of these results are doubtful; see the notes after them.", "structure": {"cell": {"a": 7.655, "b": 5.497, "c": 5.834}, "sites": [["La", "2a", 0, 0.2396, 0], ["Bi", "2b", 0.5, 0.2589, 0.1255], ["Mn", "4c", 0.2519, 0.249, 0.5573], ["O", "2a", 0, 0.3286, 0.5736], ["O", "2b", 0.5, 0.1553, 0.5265], ["O", "4c", 0.2095, 0.0315, 0.2444], ["O", "4c", 0.2937, 0.4675, 0.8707]], "relaxed_in": "r²SCAN+U (U = 1.7 eV on Mn)", "starting_structure": "a calculated one from the Alexandria database"}, "values": {"electron_mass_mₑ": 1.1, "electron_masses_by_direction_mₑ": {"along a": 0.47, "along b": 3.2, "along c": 3.2}, "electron_density_of_states_mass_mₑ": 1.2, "effective_density_of_conduction_states_at_300_K_per_cm3": 3.2e+19, "conduction_bottom_at": "Γ", "distance_to_the_next_conduction_band_of_its_spin_eV": 1.21, "distance_to_the_conduction_bottom_of_the_other_spin_eV": 2.24, "hole_mass_mₑ": 2.1, "hole_masses_by_direction_mₑ": {"along b": 1.9, "along c": 2.1, "along a": 2.2}, "hole_density_of_states_mass_mₑ": 3.2, "effective_density_of_valence_states_at_300_K_per_cm3": 1.4e+20, "valence_top_at": "near k = (0, 0.25, 0)", "distance_to_the_next_valence_band_of_its_spin_eV": 0.5, "distance_to_the_valence_top_of_the_other_spin_eV": 1.29}, "ground_state": {"method": "r²SCAN+U", "program": "dft", "energy_above_hull_meV_per_atom": 21, "magnetic_order": "ferromagnetic"}, "notes_on_the_results": {"notes": ["The gap of these bands, 0.15 eV, is well under HSE06's, 1.45, but HSE06 can overstate the gaps of such compounds, so either may be the nearer.", "The real crystal may be a metal, without these band edges.", "The remaining notes are on the crystal's structure and ground state.", "The gap depends on the magnetic order: on the k-points of the final runs in r²SCAN+U, an order with opposed spins at +9.6 meV per Mn has a gap about 1.1 eV wider than the given order's."]}, "run_times": {"this_property": ["r²SCAN+U single point with band energies, 7 runs (20 atoms, 160 k-points, spin-polarised): from 20 s (bands at 1 k-point) to 93 s (bands at 320 k-points) on 16 vCPUs (AMD EPYC), summing to 7.4 min.", "BoltzTraP2, band interpolation and Boltzmann transport (20 atoms, 5 bands, 679 irreducible k-points): 17 s on 4 vCPUs (AMD EPYC).", "Together these used 2.0 vCPU-hours."]}}